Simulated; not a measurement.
{"formula": "Ca2AuZn7", "space_group": "P-4m2", "property": "Bader charges", "method": {"name": "r²SCAN, with Bader's analysis of the density", "program": "our DFT code", "known_error": "In our tests on over 100 crystals, our DFT code's and VASP's mean charges of an element differed by 0.01 e in the median, and by about 0.3 e at most, in perchlorates, where our DFT code's match a calculation with all the electrons."}, "notes": ["Sites are numbered by element in the order of the structure's list, and are given only where an element's atoms differ by 0.05 e or more.", "A Bader charge is not an oxidation state: in a salt it's usually smaller, and in an alloy it also counts how the atoms share the space.", "Our own script averages the atoms' charges, and gives any maximum of the density on a bond between two like atoms of a non-metal or metalloid to those atoms.", "Electrons between the atoms, as in an electride, count as an atom's unless the density has a maximum there.", "The values leave out spin–orbit coupling."], "values": {"mean_charges_e": {"Ca": 1.41, "Au": -1.01, "Zn": -0.26}, "charges_of_unlike_sites_e": {"Zn1": 0.02, "Zn2": -0.22, "Zn3": -0.23, "Zn4": -0.48, "Zn5": -0.2}, "mean_basin_volumes_Å3": {"Ca": 14.5, "Au": 26.2, "Zn": 18.9}}, "structure": {"cell": {"a": 4.146, "c": 10.918}, "sites": [["Ca", "2g", 0, 0.5, 0.2538], ["Au", "1a", 0, 0, 0], ["Zn", "1b", 0.5, 0.5, 0], ["Zn", "1c", 0.5, 0.5, 0.5], ["Zn", "1d", 0, 0, 0.5], ["Zn", "2g", 0, 0.5, 0.6328], ["Zn", "2g", 0, 0.5, 0.8583]], "relaxed_in": "r²SCAN", "starting_structure": "a calculated one from the Alexandria database"}, "ground_state": {"method": "r²SCAN", "program": "our DFT code", "energy_above_hull_meV_per_atom": 60, "magnetic_order": "none"}, "run_times": {"this_property": ["Our DFT code, r²SCAN single point with Bader charges (10 atoms, 432 k-points): 44 s on 4 vCPUs (AMD EPYC)."]}}